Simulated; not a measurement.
{"formula": "FeBr2", "space_group": "C2/m", "property": "electric field gradients and quadrupole couplings", "method": {"name": "r²SCAN+U+rVV10 (U = 2.5 eV on Fe)", "program": "dft", "known_error": "In our tests on 74 crystals, none a known magnet or with a U, 83 quadrupole couplings lay typically 10% from the measured ones, but small ones can be far off, and in four salts with nearly degenerate d orbitals Fe's Mössbauer splittings were mostly 1.6 to 3 times too large."}, "notes": ["The gradients are for atoms at rest. Vzz is the tensor's principal value of largest size. A coupling is the size of eQVzz/h, for the isotope's tabulated quadrupole moment Q (Stone, IAEA, INDC(NDS)-0833, 2021).", "The gradients are those of the magnetic state, whose order, uneven filling of the orbitals or slight distortion can give a site a gradient or an asymmetry that the structure's symmetry forbids. Where it makes a site's atoms differ, the largest is given. An NQR line leaves out the hyperfine field of that order, which would split it.", "The remaining notes are on the crystal's structure and ground state.", "In our tests on five chlorides and bromides, the gap in r²SCAN with a U was up to 1.5 eV too narrow.", "r²SCAN+U+rVV10 can choose the wrong magnetic order, or give one to a crystal that really has none.", "With a U, an order of the d orbitals can distort a crystal far more than it really does."], "caution": "The crystal's structure or ground state is in some doubt; see the notes after the results.", "structure": {"cell": {"a": 6.598, "b": 3.729, "c": 6.219, "beta": 90.11}, "sites": [["Fe", "2a", 0, 0, 0], ["Br", "4i", 0.3339, 0, 0.7597]], "relaxed_in": "r²SCAN+U+rVV10 (U = 2.5 eV on Fe)", "starting_structure": "a measured one from the Crystallography Open Database"}, "values": {"sites": {"Fe": {"Vzz_1e21_V_per_m2": 20.0, "asymmetry": 0.08}, "Br": {"Vzz_1e21_V_per_m2": -4.3, "asymmetry": 0.28, "Vzz_axis": "at 66° to its shortest bond (to Fe)", "isotope": "79Br", "quadrupole_coupling_size_MHz": 32.1, "highest_NQR_line_MHz": 16.3}}}, "ground_state": {"method": "r²SCAN+U+rVV10", "program": "dft", "energy_above_hull_meV_per_atom": 0, "magnetic_order": "antiferromagnetic"}, "notes_on_the_results": {"notes": ["By Löwdin's projections, Br's p orbital along the axis of Vzz holds 1.87 electrons, and the two across it 1.84 each on average. These counts move charge from anions to cations, so they compare only between sites with like neighbours, and to about 0.03 electron. In our tests an imbalance of under 0.2 electron followed the gradient poorly.", "The remaining notes are on the crystal's structure and ground state.", "The crystal's relaxation began in space group P-3m1 with 3 atoms in the primitive cell, and didn't keep that symmetry.", "The electrons with a U may settle in several states, and this is the lowest that a search found in this cell."]}, "run_times": {"this_property": ["r²SCAN+U+rVV10 single point with electric field gradients (6 atoms, 240 k-points, spin-polarised): 11 s on 16 vCPUs (AMD EPYC).", "r²SCAN+U+rVV10 single point (6 atoms, 240 k-points, spin-polarised): 12 s on 16 vCPUs (AMD EPYC).", "Together these used 6.1 vCPU-minutes."]}}